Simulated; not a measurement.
{"formula": "Zn2Ge3O8", "space_group": "C2/m", "property": "surface energy and band edges", "of": {"face": "(1 1 1)", "termination": "O, with GeO at 0.72 Å beneath it as cut"}, "method": {"name": "r²SCAN on a slab, with HSE06 for the band edges that are marked so", "program": "dft", "known_error": "In our tests on ten faces, ionisation energies were on average 0.4 eV off in HSE06 and 0.8 in r²SCAN, and up to 1.1 and 1.7 too low (MgO), and seven faces' affinities 0.3 and 0.4 eV off on average, and up to 0.9 and 1.2; the surface energy is untested."}, "notes": ["The band edges are the crystal's own, and leave out the face's states in the gap.", "The cut breaks 9.7 Ge–O (1.92 to 1.95 Å) and 4.9 Zn–O (2.04 Å) bonds per nm², for the two new faces together.", "The slab is bare and stoichiometric. A learned potential (PET-OMat) chose its cut and starting positions, from which r²SCAN relaxed it, with its middle held. A reconstruction may have been missed.", "The remaining notes are on the crystal's structure and ground state.", "The gap in r²SCAN is typically 20 to 30% too narrow, by our tests."], "caution": "The crystal's structure or ground state is in some doubt; see the notes after the results.", "values": {"surface_energy_J_per_m2": 0.99, "ionisation_energy_eV": 7.44, "electron_affinity_eV": 4.53, "ionisation_energy_hse06_eV": 8.34, "electron_affinity_hse06_eV": 4.15, "gap_at_face_eV": 2.76, "filled_surface_states_above_valence_top_eV": 0.14, "tensile_surface_stress_averaged_over_directions_N_per_m": -0.3, "outer_atoms_move_out_from_slab_middle_A": {"O": -0.04}}, "structure": {"cell": {"a": 9.794, "b": 5.693, "c": 4.926, "beta": 101.47}, "sites": [["Zn", "4i", 0.2929, 0, 0.9027], ["Ge", "2a", 0, 0, 0], ["Ge", "4h", 0, 0.2578, 0.5], ["O", "4i", 0.0993, 0, 0.3664], ["O", "4i", 0.3944, 0, 0.6006], ["O", "8j", 0.1137, 0.2261, 0.8645]], "relaxed_in": "r²SCAN", "starting_structure": "a calculated one from the Alexandria database", "slab": {"atoms": 78, "thickness_A": 19.7, "surface_cell": {"a": 5.66, "b": 7.53, "gamma": 74.5}}}, "ground_state": {"method": "r²SCAN", "program": "dft", "energy_above_hull_meV_per_atom": 34, "magnetic_order": "none"}, "notes_on_the_results": {"notes": ["The remaining notes are on the crystal's structure and ground state.", "Another structure of this formula, one from the Materials Project in space group P4_332, lies 28 meV per atom below the crystal."]}, "run_times": {"this_property": ["The learned potential PET-OMat, first guess at the structure, which DFT may not use (13 atoms): 8 s on 4 vCPUs (AMD EPYC).", "The learned potential PET-OMat, screening and relaxations of candidate slabs, 3 runs (at most 128 atoms): from 2.2 min (1 face) to 5.7 min (13 faces) on 16 vCPUs (AMD EPYC), summing to 10 min.", "r²SCAN relaxation in a fixed cell, 6 runs (cell with vacuum): from 13 s (39 atoms, 12 k-points, 4 steps) to 35 s (78 atoms, 9 k-points, 5 steps) on 16 vCPUs (AMD EPYC), summing to 2.3 min.", "r²SCAN single point, 7 runs (cell with vacuum): from 13 s (39 atoms, 20 k-points) to 33 s (65 atoms, 20 k-points) on 16 vCPUs (AMD EPYC), summing to 2.5 min.", "r²SCAN single point, 5 runs: from 11 s (13 atoms, 96 k-points) to 25 s (39 atoms, 9 k-points, cell with vacuum) on 4 vCPUs (AMD EPYC), summing to 82 s.", "r²SCAN single point with band energies, 3 runs (cell with vacuum): from 56 s (65 atoms, 20 k-points, bands at 28 k-points) to 60 s (65 atoms, 20 k-points, bands at 38 k-points) on 16 vCPUs (AMD EPYC), summing to 2.9 min.", "r²SCAN single point with band energies, 2 runs (13 atoms, bands at 1 k-point): 7 s (50 k-points) and 8 s (64 k-points) on 4 vCPUs (AMD EPYC).", "HSE06 single point (13 atoms, 64 k-points): 8 s on 16 vCPUs (AMD EPYC).", "HSE06 single point, 3 runs (cell with vacuum): from 31 s (39 atoms, 9 k-points) to 74 s (52 atoms, 6 k-points) on 16 vCPUs (AMD EPYC), summing to 2.5 min.", "Together these used 5.6 vCPU-hours.", "These runs were for 3 cuts of its faces together."]}}